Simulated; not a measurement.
{"subject": "Segregation of C as an interstitial to the coincidence interface of C54 TiSi2(001) with Ta-terminated WC-type TaN(0001)", "series": ["Guests as interstitials at the coincidence interface of C54 TiSi2(001) with Ta-terminated WC-type TaN(0001), in which the guest changes", "C as an interstitial at the interfaces of TiSi2 (C54), in which the other material or the faces that meet changes"], "method": "Plane-wave PAW r²SCAN, at a cutoff of 510 eV, with no spin–orbit coupling, zero-point energy or entropy. The periodic cell has 259 sites and one guest for every 1.38 nm² of the interface, 12.6 Å from its images. Its size is fixed, and its second interface, whose atoms are held, is 13.0 Å away across the TiSi2. The learned potential PET-MAD proposed forms at the interface from 66 starts. r²SCAN relaxed 6 of those forms, mostly the likeliest to be lowest. The perfect crystal, in a cell of 96 sites, was searched likewise. Throughout, the perfect crystal included, the guest is an added atom. It may prefer another sort of site, which isn't compared here. A guest beside a vacancy wasn't tried, and a large one may lie lower there. Nor was it tried on the sites of the TaN or inside that, where it may lie lower. Relaxations ran to 0.015 eV/Å, looser than the program's default, on 4 k-points with a Gaussian smearing of 0.25 eV. Each energy is a single point on 19 k-points, at a smearing of 0.15 eV, with a search for lower electronic states, extrapolated to no smearing. In those the program solves a few k-points and interpolates to the rest, which isn't its default, and the search's trials take a coarser mesh. The other cells' meshes are about as dense. The other methods are such single points on r²SCAN's lowest structures, scaled to their own volume of TiSi2: PBEsol (480 eV, lengths × 0.996) and RPBE (480 eV, lengths × 1.0114). Neighbours are an element's atoms up to 1.25 times as far as its nearest. A segregation energy is a form's energy less that of the guest's lowest form in the perfect crystal, so a negative one means that the interface binds it. Whether the guest would dissolve or precipitate isn't tested.", "known_errors": "In our tests on 6 cases at interfaces, twice the area moved the lowest segregation energy by 0.04 eV on average (8% of the mean size, and at most 0.11 eV), and the change in the work of separation by 0.07 eV on average (8% of the mean size, and at most 0.18 eV). Harder searches on other potentials found a form over 0.05 eV lower, in the bulk or at the interface, in none of 20 random cases, and on the faces in 4 of 20. None of those tests had a compound wire or SiO2. An added guest in a conducting compound has many forms. ", "lab_check": "Too few measurements could be compared to pass or fail our segregation energies at interfaces. Against the only one, a loosely measured enthalpy at Al's interface with Al₂O₃, r²SCAN bound the guest too weakly, by 57% of the measured size.", "clean_interface": {"method": "r²SCAN", "surface_cells_of_wire_and_partner": [7, 19], "angle_between_their_shortest_lattice_vectors_deg": 4.2, "wire_strain_percent": 0, "partner_principal_strains_percent": [-1.2, -1.8], "wire_thickness_A": 13.0, "partner_thickness_A": 11.1, "wire_atoms_in_a_full_layer": 21, "wire_atoms_added_at_the_interface": 0, "wires_outer_layers": [{"atoms": 21, "spacing_from_the_partners_first_layer_A": 2.35}], "pairs_across_the_interface": {"Si-N": {"shortest_A": 3.7}, "Si-Ta": {"shortest_A": 2.55, "within_3.37_A": {"pairs_per_nm2": 26.2, "mean_A": 2.8}}, "Ti-N": {"shortest_A": 3.95}, "Ti-Ta": {"shortest_A": 2.62, "within_3.96_A": {"pairs_per_nm2": 21.8, "mean_A": 3.23}}}, "work_of_separation_J_m2": 4.22, "work_of_parting_one_layer_within_the_wire_J_m2": 2.88, "found_by": "learned potentials' searches over translations and the number of the wire's formula units, with the lowest forms relaxed in r²SCAN. The orientation and termination were chosen, and the interface was kept sharp."}, "doubts": ["Some of these results are doubtful; see the notes after them."], "in_the_perfect_crystal": [{"form": "interstitial", "r²SCAN": {"nearest_site_of_the_clean_cell_A": 1.63, "guest_to_neighbours_A": {"Si": [1.92, 1.92, 2.01, 2.01], "Ti": [2.51, 2.51, 2.57, 2.58]}, "guest_Voronoi_volume_A3": 8.9, "largest_move_of_the_host_A": 0.31, "guest_Bader_charge_e": -2.71}}, {"form": "interstitial", "r²SCAN": {"nearest_site_of_the_clean_cell_A": 1.44, "guest_to_neighbours_A": {"Si": [1.78, 1.78], "Ti": [1.89, 2.27, 2.27]}, "guest_Voronoi_volume_A3": 9.2, "largest_move_of_the_host_A": 0.36, "guest_Bader_charge_e": -2.47, "above_the_lowest_eV": 0.48}}], "at_the_interface": [{"form": "interstitial, 0.4 Å from the plane", "such_places_per_nm2": 0.73, "r²SCAN": {"nearest_site_of_the_clean_cell_A": 1.56, "guest_to_neighbours_A": {"Si": [1.88, 1.92], "Ta": [2.16, 2.31, 2.35], "Ti": [2.37, 2.43]}, "guest_Voronoi_volume_A3": 9.6, "largest_move_of_the_host_A": 0.32, "guest_Bader_charge_e": -2.47, "segregation_energy_eV": -2.18}}, {"form": "interstitial, 0.2 Å from the plane", "such_places_per_nm2": 0.73, "r²SCAN": {"nearest_site_of_the_clean_cell_A": 1.83, "guest_to_neighbours_A": {"Si": [1.92, 2.02], "Ti": [2.04], "Ta": [2.15, 2.24, 2.25]}, "guest_Voronoi_volume_A3": 9.5, "largest_move_of_the_host_A": 0.25, "guest_Bader_charge_e": -2.32, "segregation_energy_eV": -2.18}}, {"form": "interstitial, on the plane", "such_places_per_nm2": 0.73, "r²SCAN": {"nearest_site_of_the_clean_cell_A": 1.68, "guest_to_neighbours_A": {"Si": [1.88], "Ti": [1.96], "Ta": [2.07, 2.13, 2.2]}, "guest_Voronoi_volume_A3": 9.9, "largest_move_of_the_host_A": 0.31, "guest_Bader_charge_e": -2.06, "segregation_energy_eV": -1.97}}, {"form": "interstitial, 0.2 Å from the plane", "such_places_per_nm2": 0.73, "r²SCAN": {"nearest_site_of_the_clean_cell_A": 1.63, "guest_to_neighbours_A": {"Si": [1.92, 1.99], "Ti": [2.07], "Ta": [2.19, 2.2, 2.21]}, "guest_Voronoi_volume_A3": 9.3, "largest_move_of_the_host_A": 0.32, "guest_Bader_charge_e": -2.34, "segregation_energy_eV": -1.87}}, {"form": "interstitial, 0.3 Å from the plane", "such_places_per_nm2": 0.73, "r²SCAN": {"nearest_site_of_the_clean_cell_A": 1.39, "guest_to_neighbours_A": {"Si": [1.87, 1.94], "Ta": [2.21, 2.24, 2.24], "Ti": [2.34, 2.73]}, "guest_Voronoi_volume_A3": 9.8, "largest_move_of_the_host_A": 0.67, "guest_Bader_charge_e": -2.41, "segregation_energy_eV": -1.79}}, {"form": "interstitial, on the plane", "such_places_per_nm2": 0.73, "r²SCAN": {"nearest_site_of_the_clean_cell_A": 1.43, "guest_to_neighbours_A": {"Si": [1.87], "Ti": [2.04], "Ta": [2.11, 2.12, 2.18]}, "guest_Voronoi_volume_A3": 9.7, "largest_move_of_the_host_A": 0.57, "guest_Bader_charge_e": -2.07, "segregation_energy_eV": -1.63}}], "lowest_form": {"segregation_energy_eV": {"r²SCAN": -2.18, "PBEsol": -2.15}, "agreement": "The methods agree on the sign. In r²SCAN and PBEsol the interface binds the guest. They span 0.03 eV, or 1% of the largest."}, "cohesion": {"method": "The cell is parted between its two materials by 13 Å of vacuum, with a dipole correction, and relaxed. The change in the work of separation is the guest's energy on the faces less that in its lowest form at the interface (Rice and Wang's measure), so a positive one strengthens it and a negative one embrittles it. This is ideal brittle parting, with no plasticity, and it matters only as far as the guest gathers there. r²SCAN relaxed 10 of the potential's forms on the faces. The two materials stay joined at the cell's second interface.", "lab_check": "This sort missed its lab check, of the sign of a guest's effect on adhesion. With the guest in the lowest form that counted on either face, r²SCAN (in some cases r²SCAN+rVV10) had the right sign in 12 of 13 cases where it lowers a measured adhesion, and in 6 of 11 where it raises one (3 of 11 before we found values on oxides' faces unsound, and stopped counting them). With the guest kept on the wire's face those were 9 of 13 and 9 of 11. Most of the measurements are loose, and a bare face can be far more reactive than a real one.", "doubts": ["Some of these results are doubtful; see the notes after them."], "with_the_guest_on_the_face_of_the_wire": {"form": "added, 0.3 Å beyond the outermost plane of the face of TiSi2", "r²SCAN": {"guest_to_neighbours_A": {"Si": [1.78, 1.78], "Ti": [2.26, 2.29, 2.41]}, "largest_move_of_the_host_A": 0.31, "guest_Bader_charge_e": -2.66, "change_in_work_function_eV": 0.05, "segregation_energy_eV": -2.43}, "change_in_work_of_separation_eV_per_guest": {"r²SCAN": -0.25, "PBEsol": -0.09}, "at_this_coverage": {"r²SCAN": {"J_m2": -0.03, "percent_of_the_clean_work": -0.7}}, "agreement": "The methods agree on the sign. In r²SCAN and PBEsol it lowers the work of separation of the interface. They span 0.16 eV, or 64% of the largest."}, "with_the_guest_on_the_face_of_the_other_material": {"form": "added, 1.2 Å beyond the outermost plane of the face of TaN", "r²SCAN": {"guest_to_neighbours_A": {"Ta": [2.06, 2.06, 2.06], "N": [2.73]}, "largest_move_of_the_host_A": 0.06, "guest_Bader_charge_e": -1.45, "change_in_work_function_eV": 0.02, "segregation_energy_eV": -2.29}, "change_in_work_of_separation_eV_per_guest": {"r²SCAN": -0.1, "PBEsol": 0.19}, "at_this_coverage": {"r²SCAN": {"J_m2": -0.01, "percent_of_the_clean_work": -0.3}}, "agreement": "The methods disagree on the sign. In r²SCAN it lowers the work of this parting, which isn't the easiest. In PBEsol it raises the work of this parting, which isn't the easiest. They span 0.29 eV, or 153% of the largest."}, "notes_on_the_results": {"doubts": ["In r²SCAN, on the faces, the cell without the guest is magnetic, which may be an artefact.", "The clean TiSi2 parts more easily within itself, so this isn't where the joint would break, and its own atoms may also gain by staying on the other face."]}}, "structure": {"about": "The lowest form at the interface, relaxed in r²SCAN, in Å, from the guest outwards. The interface is normal to z.", "cell": [[11.873, 4.132, 0.0], [2.315, 12.397, 0.0], [0.434, 0.321, 24.169]], "atoms": "C 0.00 0.00 0.00; Si -0.12 -1.69 -0.82; Si 0.05 1.53 -1.16; Ta 0.16 1.58 1.47; Ta -1.47 -0.89 1.54; Ta 1.42 -1.06 1.54; Ti 2.19 0.07 -0.90; Ti -2.25 0.18 -0.91; N 0.04 -0.12 2.99; Si -1.23 -0.63 -3.07; Si 1.09 0.68 -3.12; Si 2.30 -2.50 -0.72; Si 2.26 2.69 -0.70; Ta -2.80 1.72 1.53; Si -2.51 -2.50 -0.84; Ta 3.07 1.32 1.57; Ta -0.18 -3.43 1.61; Si -2.31 2.93 -0.71; Ti 1.07 -2.03 -3.04; Ti -1.33 2.15 -3.05; N -1.23 2.47 2.98; N 1.66 2.26 2.99; N -2.83 0.07 3.00; N 2.94 -0.36 2.97; Ti 0.00 4.14 -0.91; N -1.58 -2.53 3.03; N 1.34 -2.74 3.02; Ti -0.23 -4.30 -0.89; Ta -1.12 4.14 1.55; Ta 1.82 3.96 1.52; Ta -4.35 -0.59 1.49; Si 3.43 -0.59 -3.09; Ta 0.17 1.53 4.43; Ta 4.32 -1.29 1.42; Si -1.39 -3.40 -2.98; Ta -3.04 -3.31 1.52; Ta -1.45 -0.86 4.44; Si -3.67 0.71 -2.96; Ta 1.44 -1.08 4.43; Si 1.13 3.52 -3.03; Si -4.54 1.36 -0.70; Ta 2.69 -3.72 1.52; Si 4.53 -1.33 -1.13; Si 4.56 1.55 -0.66; Ti 3.45 2.15 -2.96; Ti -3.71 -2.00 -3.04; Si -4.95 -1.50 -0.83; Si 1.08 -0.65 -5.20; Si -1.34 0.74 -5.16; Ta -2.72 1.74 4.44; Ta 3.05 1.30 4.45; Ta -0.17 -3.47 4.45; Si 3.38 -3.37 -3.05; Ti 1.06 2.15 -5.15; Ti -1.32 -2.03 -5.16; Si 1.14 -4.72 -2.97; N 0.40 4.85 3.01; N -4.12 2.69 3.00; N -4.43 -2.31 2.99; N 4.56 2.00 3.05; Si -3.66 3.50 -2.93; Si -1.38 4.90 -2.93; N 0.05 -0.14 5.88; N 4.21 -2.96 2.96; N -0.28 -5.13 3.03; Si 2.27 5.48 -0.72; Si -2.83 -5.29 -0.66; Ta -3.95 4.38 1.54; Ti 4.52 -4.00 -0.92; Ta 4.66 3.65 1.65; Ta -1.10 4.13 4.44; Ta 1.78 3.91 4.45; Si 3.41 0.78 -5.14; Ta -4.32 -0.65 4.44; Si 1.02 -3.42 -5.16; Ta -3.06 -3.26 4.45; Ta 4.32 -1.30 4.41; Ta -1.72 -5.90 1.55; Si -3.67 -0.60 -5.14; Ta 2.71 -3.69 4.43; Si -1.30 3.57 -5.14; N 3.29 4.65 3.03; N -1.21 2.46 5.89; N 1.67 2.25 5.90; N -2.82 0.07 5.89; Ti 3.43 -2.01 -5.19; Ti 4.75 4.41 -0.86; N 2.94 -0.36 5.88; N -3.14 -4.95 3.01; N -1.56 -2.54 5.90; Ti -5.08 -4.16 -0.90; N 1.33 -2.75 5.88; Si 3.40 4.88 -2.93; Ti -3.70 2.14 -5.11; Si -3.70 -4.71 -2.97; Ta -5.90 -3.01 1.54; Ti -1.32 -6.12 -2.87; Si -1.27 -4.75 -5.10; Si 3.47 3.56 -5.09; Si 0.98 4.91 -5.08; Si -3.71 -3.39 -5.14; Ti -0.14 0.06 -7.28; Ta 3.40 6.31 1.52; Ta -3.98 4.36 4.44; Ta 4.67 3.69 4.47; Ta -4.63 -5.64 1.54; Si 5.89 3.54 -2.96; Ta 0.17 1.52 7.34; Ta -1.44 -0.87 7.34; Ta 1.44 -1.09 7.32; Ta -1.79 -5.88 4.45; Si -6.14 -3.39 -3.04; N -4.09 2.68 5.89; N 0.40 4.85 5.91; N 4.56 2.02 5.90; Si 2.26 1.44 -7.25; N -4.44 -2.32 5.90; Si 2.21 -1.33 -7.31; Si -0.18 2.83 -7.24; Si -0.08 -2.68 -7.31; Si -2.54 -1.30 -7.25; Si -2.49 1.48 -7.25; N 4.20 -2.97 5.88; N -0.29 -5.15 5.90; Ta -5.93 -3.05 4.45; Ta -2.71 1.74 7.35; Ti 5.81 2.17 -5.12; Ta 3.06 1.31 7.34; Ta -0.17 -3.49 7.34; N 6.16 4.43 3.01; N 3.28 4.64 5.91; N -6.04 -4.70 2.96; N -3.17 -4.93 5.90; Ta 3.40 6.31 4.45; Si 4.56 7.06 -0.72; Ta -1.10 4.13 7.35; Ta 1.78 3.91 7.37; Ta -4.32 -0.66 7.35; Ta -4.67 -5.65 4.44; Si -5.02 -6.91 -0.70; Ti 4.61 0.08 -7.24; Ta -3.05 -3.26 7.35; Ta 4.33 -1.30 7.33; Ta 2.70 -3.70 7.33; Ti 2.23 4.23 -7.20; Ti 2.28 -4.05 -7.29; Ti -2.49 -4.05 -7.27; Ti -4.89 0.12 -7.25; N 0.04 -0.15 8.75; Ti 3.40 6.27 -5.11; Ti -3.69 -6.12 -5.10; Ti -2.52 4.22 -7.29; Ta 6.20 6.12 1.53; Si 4.58 2.86 -7.22; Ti 5.83 6.27 -2.87; Si -0.14 -5.42 -7.28; N 4.88 7.04 3.02; Si 4.69 -2.68 -7.31; Si 5.75 4.91 -5.09; Si -4.86 -2.66 -7.24; Ti -6.04 -6.16 -3.05; Si -0.12 5.65 -7.23; N -1.21 2.45 8.78; Si -6.03 -4.74 -5.14; N 1.66 2.25 8.80; N -2.81 0.08 8.80; N 2.97 -0.36 8.74; N -4.79 -7.30 3.02; Si -4.93 2.84 -7.29; N 1.34 -2.75 8.75; N -1.52 -2.56 8.78; Ta -3.98 4.35 7.34; Ta 4.67 3.69 7.35; Si -0.08 1.49 -9.35; Si -0.21 -1.31 -9.43; Ta -1.80 -5.88 7.36; N 6.17 4.42 5.90; N -6.05 -4.71 5.89; Ti -2.51 0.09 -9.36; Ti 2.22 0.09 -9.44; Ta 6.28 6.09 4.44; Ta -5.93 -3.05 7.37; Si 2.26 2.82 -9.30; N -4.10 2.69 8.77; N 0.39 4.83 8.82; Si 2.29 -2.64 -9.45; Si -2.52 -2.62 -9.41; N 4.56 2.02 8.80; N -4.43 -2.32 8.82; Si -2.52 2.81 -9.42; N 4.19 -2.97 8.76; N -0.30 -5.17 8.79; Ti -0.16 4.25 -9.33; Ta 3.40 6.30 7.35; Ta 1.45 -1.05 10.14; Si 4.66 5.63 -7.26; Si -4.90 -5.47 -7.24; Ti -0.14 -4.05 -9.51; Ta 0.14 1.48 10.24; Ta -4.67 -5.65 7.35; N 4.90 7.03 5.89; Ta -1.40 -0.93 10.28; N 3.27 4.64 8.81; Si 4.59 1.51 -9.31; Si 4.55 -1.27 -9.37; N -3.17 -4.92 8.77; N -4.79 -7.32 5.89; Si -4.94 -1.30 -9.32; Si -4.81 1.48 -9.43; Ta 3.06 1.31 10.21; Ta -2.73 1.80 10.29; Ta -0.10 -3.51 10.25; Si 5.81 7.64 -5.12; Si -6.09 -7.55 -5.16; Ta -1.16 4.10 10.26; Si 2.30 5.59 -9.35; Ta -4.28 -0.63 10.25; Ta -3.00 -3.25 10.25; Si -2.53 -5.41 -9.44; Ta 4.30 -1.33 10.26; Ta 1.78 3.91 10.38; Ta 2.70 -3.70 10.26; Ti -4.87 -4.07 -9.34; Ti 4.63 4.23 -9.42; Ta 6.28 6.08 7.33; N 6.17 4.39 8.75; Si -1.29 -0.41 -11.54; N -6.05 -4.71 8.81; Ti -1.17 2.26 -11.48; Ti 0.95 -2.16 -11.52; Si 1.09 0.66 -11.73; Ta 4.66 3.69 10.22; Ta -4.06 4.37 10.24; Si 1.15 3.61 -11.25; Ta -1.82 -5.90 10.25; Si -3.73 0.60 -11.55; Ti 3.43 2.17 -11.48; Si 3.39 -0.44 -11.70; Si -1.64 -3.18 -11.71; N 4.90 7.03 8.77; Ti -3.90 -2.08 -11.47; Ta -5.94 -3.05 10.37; N -4.82 -7.33 8.78; Ta 3.42 6.33 10.28; Ta -4.64 -5.64 10.24; Si 4.56 6.95 -9.44; Si 3.42 -3.24 -11.67; Si -4.81 -6.80 -9.46; Si -3.38 3.49 -11.69; Si 1.15 -4.80 -11.65; Si -1.09 5.00 -11.68; Ti -1.14 -6.10 -11.45; Si 3.47 4.81 -11.67; Si -3.84 -4.85 -11.68; Si -6.18 -3.39 -11.26; Ta 6.27 6.03 10.16; Si 5.76 3.70 -11.73; Ti -6.19 -6.04 -11.48; Ti -7.19 -8.17 -9.52; Ti 5.92 6.51 -11.51"}, "notes_on_the_results": {"doubts": ["In r²SCAN, at the interface, the cell without the guest is magnetic, which may be an artefact.", "In RPBE, at the interface, there's no value. Another form or spin state lies over 0.05 eV below r²SCAN's lowest there, in that method."]}, "run_times": ["relaxations with the learned potential PET-MAD, which propose the guest's sites, 3 runs (96 to 259 atoms): 152 to 937 s each on 16 vCPUs (AMD EPYC).", "r²SCAN relaxation, 6 runs (96 to 97 atoms): 71 to 194 s each on 8 vCPUs (AMD EPYC, Intel Xeon).", "r²SCAN single point, with a search for lower electronic states, in the DFT code, 3 runs (96 to 97 atoms): 318 to 721 s each on 8 vCPUs (AMD EPYC).", "PBEsol stresses of the perfect crystal, for its lattice, in the DFT code (6 atoms): 76 s on 16 vCPUs (AMD EPYC).", "PBEsol single point, with a search for lower electronic states, in the DFT code, 2 runs (96 to 97 atoms): 182 to 259 s each on 8 vCPUs (AMD EPYC).", "RPBE stresses of the perfect crystal, for its lattice, in the DFT code (6 atoms): 59 s on 16 vCPUs (AMD EPYC).", "RPBE single point, with a search for lower electronic states, in the DFT code, 2 runs (96 to 97 atoms): 148 to 255 s each on 8 vCPUs (AMD EPYC).", "r²SCAN relaxation, 15 runs (259 to 260 atoms): 25 to 90 s each on one H200.", "r²SCAN relaxation, 9 runs (259 to 260 atoms): 849 to 1,231 s each on 16 vCPUs (AMD EPYC, Intel Xeon).", "r²SCAN single point, with a search for lower electronic states, in the DFT code, 10 runs (259 to 260 atoms): 181 to 621 s each on one H200.", "PBEsol single point, with a search for lower electronic states, in the DFT code, 5 runs (259 to 260 atoms): 63 to 94 s each on one H200.", "RPBE single point, with a search for lower electronic states, in the DFT code, 5 runs (259 to 260 atoms): 87 to 153 s each on one H200."]}